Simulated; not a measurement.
{"formula": "KScCrBr6", "space_group": "C2/c", "property": "refractive index and optical absorption", "method": {"name": "r²SCAN+U+rVV10 by independent particles, moved to HSE06's gap, without excitons, local fields, phonons or spin–orbit coupling", "program": "dft", "known_error": "We have no test on magnets, and in our tests on 54 other crystals with direct gaps over 1.2 eV, it missed the refractive index measured below the gap by 3% on average."}, "notes": ["The onsets share the error of HSE06's gap. In our tests on 44 magnetic insulators of 3d metals, HSE06 missed the measured gap, mostly an edge of absorption, by 0.7 eV on average, and was usually too wide.", "Coordinates of k are in the reciprocal axes of the conventional cell.", "The remaining notes are on the crystal's structure and ground state.", "In our tests on five chlorides and bromides, the gap in r²SCAN with a U was up to 1.5 eV too narrow.", "r²SCAN+U+rVV10 can choose the wrong magnetic order, or give one to a crystal that really has none.", "With a U, an order of the d orbitals can distort a crystal far more than it really does."], "caution": "Some of these results are doubtful; see the notes after them.", "values": {"refractive_index_at_long_wavelengths": 1.81, "electronic_permittivity": 3.26, "refractive_index_at_589_nm": 1.85, "refractive_index_at_589_nm_by_polarisation": {"at 34° from c": 1.8, "at 37° from a": 1.86, "along b": 1.88}, "birefringence_at_long_wavelengths": 0.062, "birefringence_at_589_nm": 0.075, "abbe_number": 24, "onset_of_direct_absorption_at_1_per_μm_eV": 2.96, "onset_above_band_gap_eV": 0.07, "onset_of_direct_absorption_at_10_per_μm_eV": 5.09, "direct_absorption_at_589_nm_per_μm": 0, "efficiency_of_an_ideal_solar_cell_0.5_μm_thick_by_direct_absorption_percent": 1.9}, "structure": {"cell": {"a": 7.055, "b": 11.574, "c": 14.032, "beta": 92.73}, "sites": [["K", "4a", 0, 0, 0], ["Sc", "4e", 0, 0.3346, 0.25], ["Cr", "4e", 0, 0.6731, 0.25], ["Br", "8f", 0.1238, 0.4884, 0.8605], ["Br", "8f", 0.1739, 0.1935, 0.3667], ["Br", "8f", 0.1849, 0.1738, 0.8507]], "relaxed_in": "r²SCAN+U+rVV10 (U = 1 eV on Cr)", "starting_structure": "a calculated one from the Alexandria database"}, "ground_state": {"method": "r²SCAN+U+rVV10", "program": "dft", "energy_above_hull_meV_per_atom": 28, "magnetic_order": "ferromagnetic", "kind_of_order_is_decided_in_this_method": false}, "notes_on_the_results": {"notes": ["Every transition is moved up by 1.55 eV, which makes the least direct gap 2.96 eV, as in HSE06. The band gap in HSE06 is 2.89 eV, and without phonons nothing is absorbed between the two.", "The transition across r²SCAN+U+rVV10's least direct gap, at the zone-boundary point k = (0, 1, 0), is weak: its Kane energy 2|p|²/m is 0.02 eV, as a mean over polarisations. The first transition at that point whose mean Kane energy is 1 eV or more lies 2.45 eV higher.", "Some polarisation reaches 1 per μm at 2.96 eV, but from 3.06 to 3.48 eV none does, and only at 3.72 eV do they all. The first polarisation lies at 13° from a and the last at 20° from c, 55° apart. In between, the strongest absorption falls back to 0.00 per μm, at 3.22 eV.", "Up to 10 eV, the mean ε₂, smoothed by 0.1 eV, has peaks of 0.38 at 3.7 eV, 2.7 at 5.7 eV and 3.7 at 7.4 eV.", "Sunlight (AM1.5G) offers 2.5 mA/cm² above the band gap of 2.89 eV, of which a film 500 nm thick on a mirror, with no reflection at its front, absorbs 0.8 by direct transitions. With only the radiative loss of a perfect absorber with that gap, a film's efficiency would be 1.9%. That is as uncertain as the absorption near the edge.", "The shift exceeds the gap that it corrects, so the strength of the absorption near the edge is uncertain. Where that absorption is strong, the index is uncertain too, even at long wavelengths. In a magnet one shift for all transitions is crude, and those within an ion's own shell, which colour many such crystals, are missing.", "A weaker band lies below the main absorption, and the onset at 1 per μm may be either's.", "The remaining notes are on the crystal's structure and ground state.", "The crystal's relaxation began in space group P-31c with 18 atoms in the primitive cell, and didn't keep that symmetry.", "The magnetic order is undecided, since the lowest states are too close to rank with confidence."]}, "run_times": {"this_property": ["HSE06 single point with band energies (18 atoms, 18 k-points, bands at 4 k-points, spin-polarised): 34 s on 32 vCPUs (Intel Xeon).", "r²SCAN+U+rVV10 single point with independent-particle optics (18 atoms, 144 k-points, 36-point k-mesh for the optics, 199 bands, k·p interpolation between the k-points, spin-polarised): 2.0 min on 16 vCPUs (Intel Xeon).", "r²SCAN+U+rVV10 single point with independent-particle optics (18 atoms, 144 k-points, 1 k-point for the optics, 50 empty bands, spin-polarised): 2.4 min on 16 vCPUs (Intel Xeon).", "Together these used 89 vCPU-minutes."]}}